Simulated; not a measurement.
{"title": "Diffusion of Cu through V₂AlC, by Al vacancies", "series": ["Cu in conducting carbides, on a metal's site", "Guests in V₂AlC, on the Al site"], "method": "Plane-wave PAW DFT in our DFT code, in a neutral periodic cell of the ideal crystal, of fixed size, at 0 K, with no zero-point energy or spin–orbit coupling. The learned potential PET-OMat-S 1.0 proposed starting structures, and gives none of the values. r²SCAN relaxed them with quicker settings: a 2×2×2 k-mesh, a smearing of 0.2 eV, coarser grids, larger cores for a host's late metals, and plane waves that fade out around 390 eV. r²SCAN's energies are single points at those structures, on a 6×6×5 mesh (interpolated from a coarser one) with that cutoff at 450 eV and a search for lower electronic and magnetic states, and are extrapolated from a smearing of 0.1 eV to none. PBEsol, RPBE and optB86b-vdW gave single points on the coarse mesh, with spin only where r²SCAN has moments and with those structures stretched to each one's own lattice, and take r²SCAN's correction for the mesh. HSE06 did likewise at r²SCAN's lattice, for r²SCAN's lowest form and highest saddle alone, though a hybrid on so coarse a mesh is unreliable in a conductor.", "search": "The potential found 12 forms and tried 41 paths between them. r²SCAN then made 14 relaxations, screened the saddles that could matter by single points, and made 5 climbing-image elastic bands, from bent starts. No saddle's vibrations were calculated. The search allows one vacancy, within 5.7 Å of the guest, and at most one host atom on a wrong site, so it leaves out clusters of vacancies. This is diffusion through the perfect lattice, while in a real film grain boundaries are often much faster.", "definitions": "The migration barrier is the highest saddle of the lowest path found on which the guest can travel without end, over the defect's lowest form. The pair has to travel as a whole, so the vacancy must also get round the guest, or leave it and come back. A binding energy is positive where the two attract. The activation energies are the highest saddle over the lone guest on its site, with and without the cost of making the vacancy, and hold at low temperature while few guests are paired. But where a vacancy costs less than the binding energy, most guests on these sites are paired in equilibrium, so the one with equilibrium vacancies counts from the pair, and equals the migration barrier. Clusters aren't allowed for. A guest that prefers another sort of site has to pay that difference too. A removed host atom joins its own pure element (body-centred cubic V; face-centred cubic Al; diamond), so energies for different sites aren't for one equilibrium. A relaxation volume is by how much the defect would swell the crystal at a fixed shape (which the bulk modulus also assumes), and directions are on the conventional cell's three axes.", "known_errors": "Against measurements, the main method's activation energies with equilibrium vacancies, taken at a pure element's chemical potential or midway between the two and not at these records' narrower limits, were 51% off on average (2.25 eV, and at worst 101% too high, for Mo in MoSi₂) for 10 cases in TiC, ZrC, NbC, NiAl, MoSi₂, TiSi₂, CoSi₂ and TiN, and 9 were too high. That misses our mark for the values. The other functionals erred alike. The cell's size and the search's limits explain a part. The rest, which wasn't tested, is probably that real samples are off stoichiometry, and diffuse by clusters of defects or along boundaries. So diffusion in a real film may be many decades faster. The barrier wasn't checked apart from the other terms. In tests, a final mesh 1.6 times as dense moved 9 barriers by 0.01 eV on average (0.4% of their size, and 0.03 eV at most), and 21 vacancies' formation energies by 0.03 eV on average (1.4% of their size, and 0.13 eV at most). Cells of twice the size moved 14 barriers by 0.09 eV on average (3.0% of their size, and 0.39 eV at most), and 12 vacancies' formation energies by 0.07 eV on average (2.3% of their size, and 0.29 eV at most). VASP in our DFT code's place moved 7 barriers by 0.01 eV on average (0.3% of their size, and 0.02 eV at most), and 4 vacancies' formation energies by 0.01 eV on average (0.3% of their size, and 0.02 eV at most). The search can miss a lower path or form. Of 53 routes that a test searched again, twice as hard and with other potentials, 4 ended with a saddle or a resting form over 0.1 eV lower, and 2 with one that much higher, by up to 23% of the barrier. Binding energies are less sure in proportion. The denser mesh moved 7 of them by 0.03 eV on average (9% of their size, and 0.06 eV at most), and the larger cells moved 10 by 0.04 eV (10%, and 0.14 eV at most).", "host": {"name": "V₂AlC", "structure": "layered MAX phase", "space_group": "P6_3/mmc (194)", "r²SCAN lattice constants, Å": [2.886, 2.886, 13.119], "r²SCAN bulk modulus, GPa": 185, "supercell": "128 sites, at least 11.54 Å from their images", "formation energy, eV per atom": {"r²SCAN": -0.62, "PBEsol": -0.58, "RPBE": -0.56, "optB86b-vdW": -0.57}}, "values": {"migration barrier, eV": {"r²SCAN": 0.88, "PBEsol": 0.84, "RPBE": 0.78, "optB86b-vdW": 0.79, "HSE06": 0.82}, "vacancy's formation energy, eV": {"against pure Al": {"r²SCAN": 2.98, "PBEsol": 2.94, "RPBE": 2.66, "optB86b-vdW": 2.86}}, "activation energy with equilibrium vacancies, eV": {"against pure Al": {"r²SCAN": 3.97, "PBEsol": 3.88, "RPBE": 3.54, "optB86b-vdW": 3.76}}, "binding energy of the lowest pair, eV": {"r²SCAN": -0.11, "PBEsol": -0.1, "RPBE": -0.09, "optB86b-vdW": -0.1}, "activation energy at a fixed concentration of vacancies, eV": {"r²SCAN": 1.0, "PBEsol": 0.94, "RPBE": 0.88, "optB86b-vdW": 0.9}, "r²SCAN binding energy of a pair 5.0 Å apart, eV": -0.11, "the path's highest hop that moves the guest": {"in which": "the guest moves 3.01 Å", "its top over the lowest pair, eV": {"r²SCAN": 0.82, "PBEsol": 0.81, "RPBE": 0.73, "optB86b-vdW": 0.76}}, "directions": "That barrier is for travel within the (0 0 1) plane or any equivalent. No way in all three dimensions was established. A vacancy that goes further than 5.7 Å from the guest wasn't tried, and might open more directions at that barrier.", "agreement": "r²SCAN, PBEsol, RPBE and optB86b-vdW put the migration barrier from 0.78 to 0.88 eV, a spread of 11% of r²SCAN's value."}, "rates": {"about": "Each is log₁₀ of a rate in s⁻¹, as ν exp(−E/kT) with that functional's energy. ν is 4.5 THz, the frequency in a sine-shaped well of the limiting hop's r²SCAN height, length and mass. That leaves out the entropy and the number of equivalent hops, which can add two or more decades, and an error of 0.1 eV is 0.75 decades at 400 °C.", "one pair's passages over the highest saddle": {"100 °C": {"r²SCAN": 0.7, "PBEsol": 1.3, "RPBE": 2.1, "optB86b-vdW": 1.9}, "400 °C": {"r²SCAN": 6.1, "PBEsol": 6.4, "RPBE": 6.8, "optB86b-vdW": 6.7}, "800 °C": {"r²SCAN": 8.5, "PBEsol": 8.7, "RPBE": 9.0, "optB86b-vdW": 8.9}}}, "the lowest form, in r²SCAN": {"form": "The guest is on a site of Al, 0.0 Å from its centre. Empty site: Al (5.0 Å from the guest).", "guest's nearest atoms' distances, Å": {"V": [2.73, 2.73, 2.73, 2.73, 2.73, 2.73], "Al": [2.79, 2.79, 2.81, 2.81, 2.86, 2.86]}, "guest's moment, μB": 0.0, "relaxation volume, Å³": -2.1, "atoms around the guest (x y z from it, Å)": "V 1.43 0.83 2.17; V 1.43 0.83 -2.17; V 0.00 -1.66 2.17; V -1.43 0.83 2.17; V 0.00 -1.66 -2.17; V -1.43 0.83 -2.17; Al 1.41 -2.41 0.00; Al -1.39 2.42 0.00; Al -1.40 -2.44 0.00; Al -2.81 0.00 0.00; Al 1.48 2.45 0.00; Al 2.86 0.05 0.00"}, "the highest saddle, in r²SCAN": {"on a hop in which": "an atom of Al moves 2.78 Å", "that atom's nearest atoms' distances, Å": {"Al": [2.48, 2.7], "V": [2.52, 2.53, 2.88, 2.89, 2.92, 2.93]}, "guest's nearest atoms' distances, Å": {"V": [2.7, 2.7, 2.72, 2.72, 2.76, 2.76], "Al": [2.74, 2.76, 2.77, 2.84, 2.85]}, "guest's moment, μB": 0.0, "relaxation volume, Å³": 0.0, "atoms around the guest (x y z from it, Å)": "V 0.06 -1.61 2.16; V 0.06 -1.61 -2.16; V -1.38 0.88 -2.17; V -1.38 0.88 2.17; Al -1.20 2.46 0.00; Al -1.37 -2.39 0.00; V 1.51 0.90 -2.13; V 1.51 0.90 2.13; Al -2.77 0.07 0.00; Al 2.83 -0.20 0.00; Al 1.43 -2.47 0.00"}, "path": {"about": "Energies here are r²SCAN's with the quicker settings, over form A, which is the lowest with the final ones. These hops can be repeated without end, and each round advances the guest by 2.5 Å along [1 -1 0] on average.", "forms": {"A": {"energy, eV": 0.0, "form": "The guest is on a site of Al, 0.0 Å from its centre. Empty site: Al (5.0 Å from the guest)."}, "B": {"energy, eV": 0.08, "form": "The guest is on a site of Al, 0.06 Å from its centre. Empty site: Al (2.9 Å from the guest)."}}, "hops": [{"from": "A", "to": "B", "in which": "an atom of Al moves 2.78 Å", "top, eV": 0.88}, {"from": "B", "to": "B", "in which": "the guest moves 3.01 Å", "top, eV": 0.81}, {"from": "B", "to": "B", "in which": "an atom of Al moves 2.45 Å", "top, eV": 0.32}, {"from": "B", "to": "A", "in which": "an atom of Al moves 2.78 Å", "top, eV": 0.88}]}, "run_times": ["r²SCAN relaxation of the perfect supercell, in our DFT code (128 atoms): 65 s on 16 vCPUs (AMD EPYC).", "r²SCAN single points at the full cutoff, on the fine mesh with a search for lower electronic states, and on the coarse mesh, in our DFT code, 8 runs (127 to 128 atoms): 742 to 1,161 s each on 16 vCPUs (AMD EPYC, Intel Xeon).", "single points in PBEsol, RPBE, optB86b-vdW, in our DFT code, 4 runs (127 to 128 atoms): 137 to 1,103 s each on 8 vCPUs (AMD EPYC).", "relaxations of a reference crystal or molecule in each functional, in our DFT code, 10 runs (1 to 8 atoms): 5 to 43 s each on 8 vCPUs (AMD EPYC).", "a search for forms and paths with the learned potential PET-OMat-S 1.0, which only proposes structures (127 atoms): 410 s on 8 vCPUs (AMD EPYC).", "a stretch of the search for the lowest path, which is many r²SCAN relaxations and elastic bands, in our DFT code (127 atoms): 2,425 s on 16 vCPUs (AMD EPYC).", "single points in HSE06, in our DFT code (127 atoms): 58 s on one H200.", "a search for single sites' forms with the learned potential PET-OMat-S 1.0, which only proposes structures, 2 runs (127 to 128 atoms): 124 to 288 s each on 4 vCPUs (AMD EPYC).", "r²SCAN relaxations of one site, in our DFT code, 2 runs (127 to 128 atoms): 98 to 174 s each on 8 vCPUs (AMD EPYC)."]}